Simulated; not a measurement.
{"fragment": "RhF4", "formula": "RhF4", "covered_by": "F*, 12 in the cell, or 7.6 a nm²", "face": "MnP-type RhSi(011)", "about": "Part of a network of reactions for the thermal atomic layer deposition of RhSi on itself. The slab was cut from the crystal at rev-vdW-DF2's lattice (a = 5.570, b = 3.107, c = 6.393 Å), and is 7.0 Å thick, with its lowest 50% of atoms held and Si outermost. In rev-vdW-DF2 it had the lowest surface energy of 38 endings of 9 low-index faces that aren't polar, each in its smallest cell, at chemical potentials midway between those of the film's equilibria with its two neighbouring solids. In rev-vdW-DF2's tests of this slab with Cl, CO and an adatom, a finer k-mesh than the energies' moved an energy of adsorption by up to 0.02 eV (1.2%), and more held layers by 0.05 eV (3.8%), where the percentages are of those energies' mean size. The film is taken to be this form of the crystal, though it may grow in another, or be amorphous.", "method": "Plane-wave PAW DFT in our DFT code. rev-vdW-DF2 made the structures and vibrations, from starts that learned potentials proposed, and r²SCAN+rVV10, optB88-vdW and RPBE are single points on those structures. optB88-vdW is close kin to rev-vdW-DF2, so their agreement shows little. RPBE has no dispersion, so it binds large fragments too weakly, to the slab and to each other. A star marks what is adsorbed. Energies are electronic, with no zero-point energy unless they say so. PET-MAD ran with D3 dispersion. The slab is Rh48Si48, with its lowest 48 atoms held, in a cell of 1.58 nm² by 22.5 Å, with a dipole correction. Its k-mesh is 2×2 shifted for structures and 2×2 shifted for energies, which are extrapolated from a Gaussian smearing of 0.2 eV. Each energy had a search for lower electronic states. rev-vdW-DF2's also tested for a magnet, and the other methods have spin only where it found one. In a bond or a structure the slab's atoms are marked (s) and the layer's (l), and z is from the slab's highest atom under the layer alone. Atoms count as bonded within 1.22 times the sum of their covalent radii plus 0.1 Å, and hollows of different stacking aren't told apart. Wavenumbers are with the slab held still, so by the reduced mass the stretch of a bond to one of its atoms is too low, by up to about half where that atom is much the lighter. The layer is held still too, so the stretch of a heavy atom's bond to one of its light atoms can be several times too low. The layer's copies are spectators, and whatever the equation names is added to them. Every structure has that same count, which stay whole on the slab but are arranged anew, and its energy is taken against the layer alone, as its own search arranged it, which needn't be the lowest way. What is added can squeeze the spectators into the rest of a small cell, which can cost more than on a wide face at this coverage. Only a metal atom that is added, bare or in a complex, may bond to spectators, and not if one of its ligands is their like. Any other bond to one counts as another species, and so as another step. Whether such a layer would form, or last at a process's temperature, isn't tested here.", "the_layer_alone_in_rev-vdW-DF2": {"copies_by_their_bonds": {"F to 1 Si": 10, "F to 1 Rh and 1 Si": 2}, "it_rebuilds_the_face": "It moves atoms of the slab by up to about 0.9 Å."}, "known_errors": ["Against 9 binding energies of H, O and small molecules on Ru, Rh and Ir, derived from measurements, the mean absolute error was 0.33 eV (29% of the mean size) in rev-vdW-DF2, 0.49 (43%) in r²SCAN+rVV10, 0.33 (29%) in optB88-vdW and 0.29 (25%) in RPBE. In rev-vdW-DF2, all of them were too strong. RPBE's error is mostly that of NH₃ and two alkanes, which it binds too weakly or not at all. In rev-vdW-DF2, 7 differences between them of over 0.2 eV (0.61 on average) were 25% off, and 100% had the right sign. So rev-vdW-DF2 missed our pass mark (0.2 eV and 25%, with differences under 50% off and 85% right in sign). Trends between faces are barely tested. No measured case had a halogen, a precursor or a large ligand, or was on Mo or a compound.", "In all 26 whole reactions that were checked against tabulated enthalpies (of metal halides, carbonyls and RuO₄), all four methods put the way from the gaseous precursor to the film too far uphill, by a mean 1.6 to 1.9 eV a molecule (47% to 57% of the mean size). Their spread doesn't show this error, and how it's shared among the steps is unknown.", "That check is of clean faces. Among spectators only two values were checked, water's binding among O on Ru and CO's barrier to burning among O on Rh (with 0.44 of a layer, against the measured 0.5), and the mean absolute error was 0.18 eV (20% of the mean size) in rev-vdW-DF2, 0.33 (37%) in r²SCAN+rVV10, 0.18 (21%) in optB88-vdW and 0.27 (30%) in RPBE. These are too few for a pass.", "A lower arrangement may exist. A fragment that is no step's reactant has seldom had such a start.", "Of 161 random states and tops on covered faces, a search twice as long from another seed found one lower by over 0.1 eV for 29 (18%), by 1.12 eV at most, and only a higher one for 25. It found one for 1 of the 2 that had none.", "In 14 random cases with no spin in the narrower cells, VASP's r²SCAN+rVV10 gave the saddles' heights over their two ends within 0.008 eV of this program's on average (1.0% of their mean size), and 0.04 eV at worst."], "search": "The learned potential PET-MAD relaxed 120 starts, and then 64 changes to the lowest. Some were set aside, as it bonded to a spectator (17 starts); one of the slab's atoms left its site (17 starts); it broke up (16 starts). Another learned potential relaxed the lowest again. DFT relaxed 5 of the proposed structures.", "reaction": "RhF4(g) → RhF4*", "its_energy_eV": {"covered": {"rev-vdW-DF2": -4.62, "r²SCAN+rVV10": -5.23, "optB88-vdW": -5.03, "RPBE": -3.23, "range": "2.00 eV, 44% of their mean size (0.61 eV without RPBE)", "signs": "agree"}, "clean": {"rev-vdW-DF2": -5.87, "r²SCAN+rVV10": -6.35, "optB88-vdW": -6.05, "RPBE": -4.57}}, "rise_from_the_clean_face_eV": {"rev-vdW-DF2": 1.25, "r²SCAN+rVV10": 1.12, "optB88-vdW": 1.02, "RPBE": 1.34, "range": "0.32 eV, 27% of their mean size (0.23 eV without RPBE)", "signs": "agree"}, "in_rev-vdW-DF2": {"bonded": "Rh to 1 Rh and 2 Si; F to 1 Si (×3); F to 1 Rh", "bonded_on_the_clean_face": "Rh to 1 Rh and 2 Si; F to 1 Rh; F to 1 Si (×2)", "bonds_to_the_slab_Å": {"Rh1–Si(s)": [2.78, 2.98], "Rh1–Rh(s)": [2.79], "F2–Si(s)": [1.75], "F3–Si(s)": [1.72], "F4–Rh(s)": [2.24], "F5–Si(s)": [1.68]}, "own_bonds_Å": {"Rh1–F2": 2.05, "Rh1–F3": 2.11, "Rh1–F4": 1.95, "Rh1–F5": 2.14}, "bader_charge_e": -2.05, "bader_charges_e": {"Rh1": 0.88, "F2": -0.77, "F3": -0.79, "F4": -0.58, "F5": -0.79}, "work_function_eV": {"the_layer_alone": 6.7, "with_it": 6.28}, "to_the_nearest_spectators_Å": ["F2–F(l) 2.38", "F5–F(l) 2.53", "F5–F(l) 2.54"], "structure_Å": "Rh1 0.00 0.00 1.23; F2 1.77 -1.04 1.15; F3 -1.86 1.00 1.25; F4 -0.89 -1.64 0.64; F5 0.93 1.78 1.96; Rh(s) 0.45 1.41 -1.14; Si(s) 0.82 2.81 0.64; Si(s) -1.91 1.09 -0.47; Si(s) 2.67 -1.76 -0.16; Rh(s) -1.19 -1.12 -1.51; F(l) 3.70 -2.41 0.95; F(l) -0.26 3.87 1.19; F(l) 2.20 3.64 0.80"}, "doubts": ["Some of these results are doubtful; see the notes after them."], "notes_on_the_results": {"doubts": ["RhF4*, with the layer, moves an atom of the slab by about 1.72 Å, so it doesn't simply lie on the face as that was cut.", "In rev-vdW-DF2 2 of 5 starts of RhF4* didn't stay as they were. The lowest of those moved an atom of the surface by 2.0 Å, 0.10 eV below the given state, which may be short-lived."]}, "run_times": ["a search for a fragment's layers with the learned potential PET-MAD (128 atoms): 7,575 s on 16 vCPUs (AMD EPYC).", "anneals by molecular dynamics, and relaxations with a learned potential, and not DFT (108 atoms): 127 s on one shared H100.", "relaxations with a learned potential, and not DFT, 2 runs (108 to 113 atoms): 1 to 2 s each on one shared H100.", "rev-vdW-DF2 relaxation of a slab in our DFT code, 10 runs (108 to 113 atoms): 117 to 440 s each on 16 vCPUs (AMD EPYC, Intel Xeon).", "rev-vdW-DF2 single point on a slab in our DFT code, with a search for lower electronic states, 3 runs (108 to 113 atoms): 106 to 442 s each on 16 vCPUs (AMD EPYC, Intel Xeon).", "a search for a fragment's poses with the learned potential PET-MAD (101 atoms): 586 s on 16 vCPUs (AMD EPYC).", "a search for a fragment's poses among spectators with the learned potential PET-MAD (113 atoms): 1,079 s on 16 vCPUs (AMD EPYC).", "r²SCAN+rVV10 single point on a slab in our DFT code, with a search for lower electronic states, 2 runs (108 to 113 atoms): 198 to 264 s each on 16 vCPUs (AMD EPYC, Intel Xeon).", "optB88-vdW single point on a slab in our DFT code, with a search for lower electronic states, 2 runs (108 to 113 atoms): 41 to 60 s each on 16 vCPUs (AMD EPYC).", "RPBE single point on a slab in our DFT code, with a search for lower electronic states, 2 runs (108 to 113 atoms): 30 to 34 s each on 16 vCPUs (AMD EPYC).", "rev-vdW-DF2 force constants of an adsorbate by finite differences in our DFT code (113 atoms): 833 s on 16 vCPUs (Intel Xeon)."]}